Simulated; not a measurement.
{"formula": "Tl2HfSe3", "space_group": "P2_1/m", "property": "refractive index and optical absorption", "method": {"name": "r²SCAN+rVV10 by independent particles, moved to HSE06's gap, without excitons, local fields, phonons or spin–orbit coupling", "program": "dft", "known_error": "In our tests on 54 crystals with direct gaps over 1.2 eV, it missed the refractive index measured below the gap by 3% on average, while Abbe numbers were about a quarter too high, and absorption near the edge was often only half the measured."}, "notes": ["If p, d or f levels of Tl form a band edge, spin–orbit coupling mixes them, which can brighten a weak or forbidden transition, though not one that parity forbids, and can shrink the spread between polarisations.", "The onsets share the error of HSE06's gap. In our tests on 56 compounds of Tl, Pb or Bi, HSE06 without spin–orbit coupling missed the measured gap by 0.5 eV on average, and was usually too wide.", "Coordinates of k are in the reciprocal axes of the conventional cell.", "The remaining notes are on the crystal's structure and ground state.", "Without spin–orbit coupling, a narrow gap in r²SCAN+rVV10 of a compound of Sb, Te, Hg or Tl can be too wide as well as too narrow.", "With spin–orbit coupling a gap in r²SCAN+rVV10 is usually too narrow, so it needn't be nearer the real one than the gap without."], "caution": "Some of these results are doubtful; see the notes after them.", "values": {"refractive_index_at_long_wavelengths": 3.06, "electronic_permittivity": 9.38, "refractive_index_at_589_nm": 3.6, "refractive_index_at_589_nm_by_polarisation": {"along c": 3.44, "perpendicular to the bc plane": 3.6, "along b": 3.76}, "birefringence_at_long_wavelengths": 0.108, "birefringence_at_589_nm": 0.318, "abbe_number": null, "onset_of_direct_absorption_at_1_per_μm_eV": 1.64, "onset_above_band_gap_eV": 0.61, "onset_of_direct_absorption_at_10_per_μm_eV": 2.27, "direct_absorption_at_589_nm_per_μm": 3.6, "efficiency_of_an_ideal_solar_cell_0.5_μm_thick_by_direct_absorption_percent": 18.4}, "structure": {"cell": {"a": 8.146, "b": 3.882, "c": 10.623, "beta": 97.39}, "sites": [["Tl", "2e", 0.0639, 0.25, 0.1587], ["Tl", "2e", 0.7504, 0.25, 0.5038], ["Hf", "2e", 0.4101, 0.25, 0.8345], ["Se", "2e", 0.1307, 0.25, 0.69], ["Se", "2e", 0.4526, 0.25, 0.2891], ["Se", "2e", 0.6913, 0.25, 0.0139]], "relaxed_in": "r²SCAN+rVV10", "starting_structure": "a measured one from the Crystallography Open Database"}, "ground_state": {"method": "r²SCAN+rVV10", "program": "dft", "energy_above_hull_meV_per_atom": 0, "magnetic_order": "none"}, "notes_on_the_results": {"notes": ["Every transition is moved up by 0.31 eV, which makes the least direct gap 1.09 eV, as in HSE06. The band gap in HSE06 is 1.03 eV, and without phonons nothing is absorbed between the two.", "The transition across r²SCAN+rVV10's least direct gap, at the zone-boundary point k = (0.5, 0, −0.5), is forbidden or nearly so: its Kane energy 2|p|²/m is under 0.01 eV. The first transition at that point whose mean Kane energy is 1 eV or more lies 1.11 eV higher.", "Direct absorption that is under 1 per μm, but can still matter in a thick piece, begins at the least direct gap of 1.09 eV.", "Some polarisation reaches 1 per μm at 1.44 eV, and at 2.09 eV all of them do, a spread of 0.65 eV. The first polarisation lies at 38° from a and the last at 32° from a, 71° apart.", "Up to 8 eV, the mean ε₂, smoothed, has a peak of 14 at 4.2 eV.", "Light of 589 nm lies above the direct gap, so the index there is the real part of a complex one, which we haven't tested and which can change fast with the wavelength. The mean index rises by 0.3865 from 656 to 486 nm, for an Abbe number of 6.7, which doesn't count, since the crystal absorbs at or near those wavelengths.", "Sunlight (AM1.5G) offers 46.8 mA/cm² above the band gap of 1.03 eV, of which a film 500 nm thick on a mirror, with no reflection at its front, absorbs 27.7 by direct transitions. With only the radiative loss of a perfect absorber with that gap, a film's efficiency would be 18.4%.", "Spin–orbit coupling, which is left out, narrows the band gap by 0.21 eV, but hardly changes the least direct one."]}, "run_times": {"this_property": ["HSE06 single point with band energies (12 atoms, 48 k-points, bands at 5 k-points): 57 s on 16 vCPUs (AMD EPYC).", "r²SCAN+rVV10 single point with independent-particle optics, 2 runs (12 atoms, 100 k-points): 18 s (1 k-point for the optics, 29 empty bands) and 7.8 min (70 empty bands) on 16 vCPUs (AMD EPYC).", "Together these used 2.4 vCPU-hours."]}}